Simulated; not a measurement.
{"formula": "SrAgZnSn2", "space_group": "I-4m2", "property": "optical response and colour of a metal", "method": {"name": "r²SCAN", "program": "dft", "known_error": "In our tests on 21 metals, its reflectance near 633 nm missed the measured one by 4 percentage points in the median, but by 19 to 28 in copper, TiN and AuAl₂, and in an earlier test by 38 in VN."}, "notes": ["The spectrum is that of independent particles, without local fields or spin–orbit coupling. The free electrons' damping isn't calculated, but taken as 0.1 eV. The transitions between bands are smeared by 0.1 eV, and their lifetimes, which would smooth peaks and dips, are left out.", "A reflectance is a flat surface's at normal incidence, and the colour is that of its mirror reflection in daylight. They and ε are means over polarisations. The film is free-standing and has that mean ε, and the sunlight is AM1.5G. The sphere is far smaller than the wavelength, and a value for a range is a mean over photon energy.", "r²SCAN puts the filled d bands of Ag too high, so any transitions from them begin too low, in a true metal by some tenths of an eV.", "The lowest plasmon is taken as the first energy at which ε₁ rises through zero with an ε₂ under 2, or under 5 if that zero is sharp. The strongest peak of energy loss can lie far higher. Over 8 eV ε₁ often grazes zero, so the plasmon can be many eV wide, and another zero could have counted. Its energy hasn't been tested against measurement."], "structure": {"cell": {"a": 4.613, "c": 11.805}, "sites": [["Sr", "2a", 0, 0, 0], ["Ag", "2c", 0, 0.5, 0.25], ["Zn", "2d", 0, 0.5, 0.75], ["Sn", "4e", 0, 0, 0.3796]], "relaxed_in": "r²SCAN", "starting_structure": "a calculated one from the Open Quantum Materials Database"}, "values": {"unscreened_plasma_energy_of_free_electrons_eV": 4.5, "least_unscreened_plasma_energy_over_polarisations_eV": 3.83, "polarisation_of_plasmon_and_onset": "across c", "lowest_plasmon_eV": 12.09, "interband_onset_eV": null, "reflectance_percent": {"450 nm": 56, "550 nm": 50, "633 nm": 48, "650 nm": 48}, "permittivity_at_633_nm": {"ε1": 3.1, "ε2": 17}, "interband_ε2": {"0.5 eV": 11, "0.75 eV": 16, "1 eV": 11, "1.25 eV": 22, "1.5 eV": 21, "2 eV": 16, "3 eV": 15, "5 eV": 5.1}, "colour_CIELAB": {"L*": 77, "a*": -2, "b*": -5, "C*": 6}, "sunlight_absorbed_by_an_opaque_piece_percent": 47, "daylight_through_a_10_nm_film_percent": 24, "width_of_hyperbolic_range_eV": 0.0, "absorption_of_a_small_sphere_in_water_um2_per_um3": {"400 to 700 nm": 12, "700 to 1350 nm": 7.5}, "mean_interband_ε2_from_800_to_2500_nm": 16}, "ground_state": {"method": "r²SCAN", "program": "dft", "energy_above_hull_meV_per_atom": 5, "magnetic_order": "none"}, "notes_on_the_results": {"notes": ["The free electrons' plasma energy is 4.50 eV (4.8 across c and 3.8 along c). The plasmon is given for light polarised across c, where the crystal conducts best. That polarisation's ε₁ first rises through zero at 1.20 eV, but with an ε₂ of 9.7 that is too damped to count as a plasmon. The lowest zero that is sharp, or has little loss, is the plasmon at 12.09 eV.", "Up to 8 eV, the mean ε₂ of the transitions between bands has local peaks of 16 at 0.7 eV, 23 at 1.4 eV and 24 at 2.5 eV. For light polarised across c, the ε₂ of the transitions between bands is already over 1 at 0.3 eV, the lowest energy that is looked at, so no onset is given. A clear window, in which it stays under 1 just above the plasmon, is looked for only where the plasmon lies under 5 eV.", "At 633 nm, by axis, ε is 8.9 + 12i across c and −8.6 + 27i along c. Depending on the polarisation, it reflects 39% across c and 65% along c, a contrast of 26 points.", "Between 0.5 and 5 eV, a small sphere of it in water absorbs with its most prominent peak at 1.10 eV, where its cross-section for each volume is 9.1 μm² per μm³ and ε is −3.1 + 9.1i for the polarisation that absorbs most. By 5 eV that cross-section has risen further, to 105. The sphere's plasmon needs ε₁ near −3.5 and a small ε₂.", "From 1.54 eV to 2.65 eV, ε₁ is negative for one polarisation and positive for another, and that is the widest of several such stretches. But to count as hyperbolic it has to be larger in size than ε₂ in both, and no such range is 0.05 eV wide. Within that stretch it comes nearest at 2.08 eV, where ε is 11 + 12i across c and −7.9 + 24i along c."]}, "run_times": {"this_property": ["r²SCAN single point with independent-particle optics (5 atoms, 512 k-points, 41 empty bands, k·p interpolation between the k-points): 5.1 min on 4 vCPUs (AMD EPYC)."]}}